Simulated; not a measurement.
{"formula": "Y5SbS5", "space_group": "C2/m", "property": "orbital make-up of the electronic states", "method": {"name": "r²SCAN+rVV10, with Löwdin's projections of the states", "program": "our DFT code", "known_error": "In our tests on 61 crystals, our DFT code and VASP agreed within 0.05 eV on a centre and 1 point on a share nine times in ten, but another choice of orbitals often changes a share by 10 to 60% of itself, and typically moves a centre by 0.1 eV, or by 0.3 for an early metal's d and 0.7 for a metal's p."}, "notes": ["Our DFT code projects the states on free atoms' orbitals, made orthogonal by Löwdin's method, and our own script averages over energy, so counts and shares are approximate.", "A shell's centre is the mean energy of the middle 80% of its filled states, over all its element's atoms, and its marks are the means around their 10% and 90% points. Its count includes its share of the bonds, so a formally empty shell has one too.", "Energies are from the Fermi level, and states are counted down to −17 eV. A shell may have gaps between its marks, so its centre is a mean and needn't be a level. Weight in a distant band can pull a mark far out, and the centre too.", "Densities of states are of both spins, and are converged to about 5%, except beside narrow peaks and in dips. Those at the Fermi level are averaged over about 0.1 eV, so beside a steep edge they take in its tail.", "The rest of the states lies in shells that aren't named, such as most elements' outer s, or in no orbital, as between the atoms. Most metals' empty p shells aren't projected on, so their neighbours' counts and shares take in part of that weight.", "The d shell of Y is wide enough to take in part of the neighbours' states, so its weight in the filled states and at the Fermi level can be too high.", "These states are calculated without spin–orbit coupling, which would split Sb 5p."], "values": {"filled_shells": {"Y 4d": {"electrons_per_atom": 2.0, "centre_eV": null, "lower_mark_eV": null, "upper_mark_eV": -0.5}, "Sb 5s": {"electrons_per_atom": 1.4, "centre_eV": -10.33, "lower_mark_eV": -10.6, "upper_mark_eV": -9.2}, "Sb 5p": {"electrons_per_atom": 3.8, "centre_eV": -3.23, "lower_mark_eV": -5.2, "upper_mark_eV": -2.4}, "S 3p": {"electrons_per_atom": 4.7, "centre_eV": -4.54, "lower_mark_eV": -5.6, "upper_mark_eV": -3.2}}, "states_at_the_fermi_level_per_eV_per_atom": 0.28, "mean_states_per_eV_per_atom_in_ranges_from_the_fermi_level": {"−1.5 to 0 eV": 0.12, "−0.3 to 0 eV": 0.24, "0 to 0.3 eV": 0.32, "0 to 1.5 eV": 0.47}, "shares_at_the_fermi_level_percent": {"Y 4d": 83, "S 3p": 8, "Sb 5p": 3, "the rest": 6}, "states_at_the_fermi_level_per_eV_per_atom_of_its_element": {"Y 4d": 0.51, "Sb 5s": 0.003, "Sb 5p": 0.087, "S 3p": 0.051}}, "structure": {"cell": {"a": 12.547, "b": 5.662, "c": 8.009, "beta": 108.35}, "sites": [["Y", "2a", 0, 0, 0], ["Y", "4i", 0.3294, 0, 0.6515], ["Y", "4i", 0.3332, 0, 0.1825], ["Sb", "2b", 0, 0.5, 0], ["S", "2d", 0, 0.5, 0.5], ["S", "4i", 0.1659, 0, 0.3334], ["S", "4i", 0.1734, 0, 0.842]], "relaxed_in": "r²SCAN+rVV10", "starting_structure": "a calculated one from the Alexandria database"}, "ground_state": {"method": "r²SCAN+rVV10", "program": "our DFT code", "energy_above_hull_meV_per_atom": 83, "magnetic_order": "none"}, "notes_on_the_results": {"notes": ["Part of Y 4d lies far down, among the s bands, which pull its lower mark down to −11.2 eV, and can pull its centre too, which comes out at −4.28 eV, so neither is given as a value.", "Within 1.5 eV of the Fermi level the density of states, per eV and atom and averaged over about 0.1 eV, is highest (0.73) at the upper end of that range. Unaveraged, it is under 0.002, as in a gap or a very light band, from about −1.94 to −1.24 eV."]}, "run_times": {"this_property": ["Our DFT code, r²SCAN+rVV10 single point with density of states (11 atoms, 245 k-points, 1,521-point k-mesh for the density of states): 58 s on 16 vCPUs (AMD EPYC)."]}}